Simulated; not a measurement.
{"material": "amorphous SiO₂/largely crystalline HfO₂ with an oxide layer of Te, at 10.9×10¹⁴ cations/cm²", "family": "thinner and thicker dipole layers between amorphous silica and largely crystalline hafnia", "design": {"dopant": "Te", "codopant": null, "share": 50, "cations": 12}, "added_cations_1e14_per_cm2": {"Te": 10.88}, "method": "Learned potentials made this structure. NEP89 quenched the two films, and PET-MAD relaxed them, and then, with every mass set to 25 u, melted the middle of the stack at 5000 K, held it at 3200 K for 4.5 ps, cooled it to 1400 K in 9 ps and then to 100 K, and relaxed it. r²SCAN at 500 eV (PAW, Γ point, dipole correction) then relaxed it for up to 12 steps, towards 0.12 eV/Å. Atoms tagged 0 stayed where the potentials put them, and those tagged 2 moved as one body. The undoped stacks' and crystalline oxides' values were calculated beforehand in the DFT code, with the same PAW files. A threshold shift is the vacuum step of a blank, which is the same stack with a layer of HfO₂, less this stack's. The blank's layer has as many cations as this one. What HSE06 adds to the blank is taken from a blank with eight. No cell was tested for whether bonds still join the silica to the hafnia.", "check_against_measurements": "At this dose the method failed its check. With La, Al and Y, mean shifts from the blank were 0.37 V off, where predicting no shift gives 0.29, though the three came out in the measured order. From the stack with no layer, which wasn't the check's zero, they were 0.20 V off. The measured values were interpolated or scaled from other doses, and the other elements and quantities are unchecked at this one. No measured shift was compared for Te.", "limits": "There is no silicon channel, gate metal or fixed charge, and the layer was put at the interface by hand. The potentials have no explicit long-range electrostatics. PET-MAD's energies favour large dipoles more than r²SCAN's do, so it probably exaggerates differences between layers. The slab's free faces can set its gap. The melt's height is fixed by an assumed volume for each oxide, which the added thickness mostly repeats.", "note": "This is one small glass. Its step scatters from glass to glass by 0.6 to 1.2 V, depending on the layer, so only the mean of many is a prediction. A state's shares are as the DFT code divides it among the atoms, and another division would give other shares.", "zero_of_the_shifts": "The blank only adds HfO₂ to HfO₂, which should shift nothing, yet its vacuum step lies 0.41 ± 0.05 V from that of the stack with no layer, for an unknown cause. So the zero of these shifts is unsure by about that much, and those from the blank were mostly more negative than the measured ones.", "threshold_shift_of_all_cells_V": {"mean": -0.941, "standard_error": 0.08, "cells": 128, "mean_from_the_stack_with_no_layer": -0.531}, "r2SCAN": {"vacuum_step_hafnia_less_silica_eV": -1.244, "slab_gap_eV": 3.536, "highest_filled_state_shares": {"Si": 0.0, "O": 0.76, "Hf": 0.01, "Te": 0.22}, "lowest_empty_state_shares": {"Si": 0.0, "O": 0.45, "Hf": 0.05, "Te": 0.5}, "threshold_shift_V": -0.871, "largest_force_left_eV_per_angstrom": 0.086, "dopants": {"Te": {"effective_coordination_number": 3.37, "oxygen_bond_angstrom": 1.93, "share_of_its_oxygens_on_Si": 0.34, "share_of_its_oxygens_on_Hf": 0.37}}, "Si_O_Si_bridges": 42, "oxygens_on_one_Si": 12, "O_O_bonds": 0}, "structure_from_the_learned_potentials": {"cell_angstrom": [10.5, 10.5, 32.0], "elements": "Si O Si O Si O Si Si O O O Si O Si O O O Si O O O O Si O Si O O O O Si O O O O O O Si Si Si Si Si O O O O O Si O O O O O O O O O Si O O O Si Si O O O Si O Si O O Si Si O O Hf Hf O O Hf O Hf O O O O Hf Hf O Hf O Hf O O Hf O O O O O Hf O Hf O O O O Hf O O O O Hf O O Hf O O Hf Hf O O Hf O Hf Hf O Hf O O O Hf O O O Hf O O O O O O Hf Hf O O Te O O O O O Te O O Te O O Te Te Te O O Te Te Te O O O O O Te Te O Te O O O O O O", "tags": "010100001111110111111101100110010010111010000111100000100001010011010010121221122121122112221112211121211111221211112211122212121221221222121222111111111111111111111111111111111111", "positions_angstrom": [[3.743, 9.258, 7.382], [3.592, 1.647, 10.864], [0.996, 9.025, 6.54], [2.938, 4.035, 10.115], [5.669, 6.847, 7.548], [3.729, 0.395, 7.595], [1.188, 6.043, 6.221], [9.689, 3.949, 5.989], [3.888, 9.794, 11.878], [2.873, 7.56, 12.964], [1.513, 2.9, 14.419], [8.734, 1.085, 9.443], [1.446, 7.77, 10.577], [1.552, 4.293, 10.892], [6.398, 7.084, 8.973], [8.469, 6.487, 13.315], [2.8, 5.196, 14.455], [6.025, 4.792, 11.813], [0.282, 4.604, 9.971], [8.78, 10.182, 10.25], [7.105, 5.373, 10.768], [4.223, 3.075, 17.216], [3.985, 4.706, 6.342], [6.645, 2.815, 15.755], [1.01, 1.447, 13.902], [5.349, 4.508, 5.416], [6.988, 3.467, 7.25], [9.077, 2.173, 10.608], [1.964, 0.785, 12.783], [10.188, 5.199, 8.655], [9.614, 4.097, 7.617], [9.268, 8.12, 15.194], [8.946, 6.193, 8.94], [3.477, 3.138, 6.581], [1.656, 5.534, 11.906], [4.702, 2.614, 8.662], [1.448, 4.434, 14.94], [9.362, 7.842, 13.575], [4.171, 2.958, 10.154], [4.295, 1.884, 7.278], [9.907, 2.673, 11.901], [2.595, 9.152, 6.232], [4.532, 5.652, 7.592], [8.241, 4.316, 5.284], [0.747, 9.041, 8.151], [5.37, 3.507, 11.081], [1.559, 7.132, 12.072], [8.057, 7.795, 10.794], [0.351, 7.641, 13.005], [8.18, 1.117, 6.246], [0.695, 7.567, 5.874], [9.844, 1.242, 8.255], [0.072, 10.287, 6.052], [0.232, 5.026, 5.403], [1.808, 10.3, 10.296], [2.716, 5.594, 5.817], [6.854, 4.629, 6.099], [5.634, 1.477, 6.465], [7.288, 1.22, 8.657], [6.554, 9.918, 11.646], [9.772, 1.103, 6.604], [8.012, 9.288, 11.367], [5.046, 8.304, 7.045], [3.22, 8.6, 8.775], [6.987, 10.408, 15.42], [7.651, 6.578, 9.847], [6.85, 6.189, 6.608], [1.763, 8.911, 9.448], [0.929, 5.877, 7.832], [10.278, 2.436, 5.805], [2.771, 0.407, 11.453], [7.044, 1.832, 7.16], [6.929, 1.325, 22.891], [3.13, 3.1, 24.703], [5.41, 1.274, 21.336], [1.882, 6.592, 26.29], [5.985, 4.846, 26.713], [9.497, 8.38, 23.03], [2.729, 10.157, 22.651], [0.735, 4.842, 26.716], [1.882, 3.094, 26.29], [3.804, 8.114, 16.71], [8.38, 3.093, 24.704], [4.248, 1.364, 23.073], [1.481, 6.679, 21.072], [9.794, 8.342, 25.185], [7.132, 3.094, 26.29], [5.112, 8.323, 19.225], [2.882, 3.101, 22.576], [0.737, 8.342, 26.71], [4.544, 8.346, 25.185], [5.659, 10.096, 24.9], [4.352, 4.887, 22.936], [8.135, 6.608, 22.58], [6.747, 3.919, 18.412], [0.737, 1.344, 26.712], [8.379, 6.597, 24.703], [1.726, 1.443, 22.908], [7.677, 5.906, 16.036], [5.411, 8.456, 21.3], [3.178, 4.848, 26.662], [7.973, 10.039, 22.58], [0.408, 6.59, 24.9], [1.779, 4.88, 22.814], [4.252, 8.296, 23.03], [1.707, 8.375, 22.882], [8.087, 3.022, 22.539], [9.499, 4.812, 23.031], [0.41, 3.094, 24.899], [3.128, 10.093, 24.702], [5.492, 8.202, 13.569], [9.794, 4.842, 25.186], [1.437, 3.131, 21.055], [6.618, 6.662, 21.101], [8.265, 2.683, 19.149], [9.034, 9.484, 20.806], [8.429, 1.348, 26.661], [1.881, 10.092, 26.287], [0.283, 8.284, 21.357], [9.39, 3.632, 17.707], [4.045, 10.102, 21.176], [9.795, 1.345, 25.186], [5.986, 1.344, 26.715], [7.13, 6.595, 26.288], [0.313, 1.524, 21.348], [3.179, 8.344, 26.66], [2.825, 6.66, 22.619], [3.178, 1.346, 26.655], [6.587, 10.099, 21.038], [8.426, 4.845, 26.658], [4.544, 4.846, 25.186], [0.7, 4.982, 19.232], [8.43, 8.345, 26.662], [8.378, 10.096, 24.704], [0.33, 4.948, 21.313], [5.658, 3.095, 24.901], [3.129, 6.595, 24.703], [5.987, 8.347, 26.712], [3.687, 10.154, 14.789], [0.406, 10.093, 24.9], [4.13, 6.572, 21.033], [4.546, 1.344, 25.184], [7.132, 10.095, 26.291], [5.658, 6.596, 24.898], [4.743, 5.804, 12.146], [9.356, 9.737, 18.904], [0.952, 0.453, 15.177], [1.159, 10.201, 21.213], [6.967, 4.743, 22.596], [9.382, 3.324, 20.899], [5.046, 1.19, 19.168], [3.496, 1.956, 18.591], [9.813, 1.154, 19.539], [0.048, 5.161, 14.566], [5.289, 10.024, 13.181], [0.351, 8.657, 19.185], [10.024, 1.648, 13.18], [5.733, 4.3, 16.906], [7.607, 7.789, 16.232], [7.918, 1.401, 15.927], [7.749, 1.249, 17.827], [4.132, 2.919, 21.013], [2.394, 9.753, 16.017], [5.472, 5.075, 21.251], [10.438, 5.189, 17.574], [8.753, 9.135, 12.815], [9.475, 1.327, 22.854], [6.68, 4.494, 13.256], [4.794, 5.74, 18.135], [1.437, 4.411, 16.616], [8.536, 4.722, 14.056], [3.758, 7.312, 18.433], [0.995, 2.952, 11.599], [4.204, 6.534, 13.843], [9.194, 4.046, 12.368], [8.419, 7.892, 17.896], [9.466, 6.581, 21.106], [6.946, 8.342, 22.833], [7.0, 2.572, 20.749], [2.858, 0.506, 17.421]]}, "structure_after_r2SCAN": {"cell_angstrom": [10.5, 10.5, 32.0], "elements": "Si O Si O Si O Si Si O O O Si O Si O O O Si O O O O Si O Si O O O O Si O O O O O O Si Si Si Si Si O O O O O Si O O O O O O O O O Si O O O Si Si O O O Si O Si O O Si Si O O Hf Hf O O Hf O Hf O O O O Hf Hf O Hf O Hf O O Hf O O O O O Hf O Hf O O O O Hf O O O O Hf O O Hf O O Hf Hf O O Hf O Hf Hf O Hf O O O Hf O O O Hf O O O O O O Hf Hf O O Te O O O O O Te O O Te O O Te Te Te O O Te Te Te O O O O O Te Te O Te O O O O O O", "tags": "010100001111110111111101100110010010111010000111100000100001010011010010121221122121122112221112211121211111221211112211122212121221221222121222111111111111111111111111111111111111", "positions_angstrom": [[3.743, 9.258, 7.382], [3.605, 1.614, 10.844], [0.996, 9.025, 6.54], [2.976, 4.021, 10.114], [5.669, 6.847, 7.548], [3.729, 0.395, 7.595], [1.188, 6.043, 6.221], [9.689, 3.949, 5.989], [3.975, 9.724, 11.729], [2.975, 7.483, 12.914], [1.718, 2.752, 14.309], [8.734, 1.006, 9.423], [1.455, 7.76, 10.586], [1.571, 4.256, 10.86], [6.398, 7.084, 8.973], [8.631, 6.4, 13.214], [2.965, 5.053, 14.196], [6.089, 4.723, 11.749], [0.301, 4.548, 9.934], [8.798, 10.05, 10.127], [7.148, 5.251, 10.66], [4.318, 2.793, 17.013], [3.985, 4.706, 6.342], [6.642, 2.34, 15.401], [1.114, 1.328, 13.845], [5.349, 4.508, 5.416], [6.988, 3.467, 7.25], [9.104, 2.021, 10.633], [2.014, 0.628, 12.718], [10.188, 5.199, 8.655], [9.614, 4.097, 7.617], [9.228, 8.054, 15.145], [8.946, 6.193, 8.94], [3.477, 3.138, 6.581], [1.639, 5.504, 11.867], [4.702, 2.614, 8.662], [1.639, 4.31, 14.742], [9.438, 7.791, 13.535], [4.19, 2.928, 10.16], [4.295, 1.884, 7.278], [9.978, 2.571, 11.867], [2.595, 9.152, 6.232], [4.532, 5.652, 7.592], [8.241, 4.316, 5.284], [0.747, 9.041, 8.151], [5.41, 3.413, 11.089], [1.622, 7.098, 12.072], [8.008, 7.708, 10.842], [0.475, 7.62, 13.082], [8.18, 1.117, 6.246], [0.695, 7.567, 5.874], [9.844, 1.242, 8.255], [0.072, 10.287, 6.052], [0.232, 5.026, 5.403], [1.814, 10.292, 10.244], [2.716, 5.594, 5.817], [6.854, 4.629, 6.099], [5.634, 1.477, 6.465], [7.288, 1.22, 8.657], [6.663, 9.954, 11.628], [9.772, 1.103, 6.604], [8.063, 9.229, 11.325], [5.046, 8.304, 7.045], [3.22, 8.6, 8.775], [7.028, 10.007, 15.155], [7.642, 6.537, 9.835], [6.85, 6.189, 6.608], [1.761, 8.887, 9.442], [0.929, 5.877, 7.832], [10.278, 2.436, 5.805], [2.832, 0.33, 11.382], [7.044, 1.832, 7.16], [7.221, 0.946, 22.398], [3.424, 2.742, 24.197], [5.724, 0.892, 20.836], [2.175, 6.234, 25.784], [6.279, 4.488, 26.207], [9.781, 8.043, 22.513], [3.012, 9.789, 22.148], [1.029, 4.485, 26.21], [2.176, 2.736, 25.783], [3.894, 7.722, 16.276], [8.674, 2.736, 24.198], [4.546, 1.024, 22.561], [1.769, 6.296, 20.607], [10.087, 7.984, 24.679], [7.426, 2.737, 25.784], [5.325, 7.974, 18.704], [3.157, 2.725, 22.08], [1.031, 7.985, 26.204], [4.838, 7.988, 24.679], [5.953, 9.738, 24.394], [4.646, 4.503, 22.401], [8.406, 6.26, 22.082], [6.966, 3.56, 17.957], [1.031, 0.987, 26.206], [8.673, 6.239, 24.197], [2.009, 1.071, 22.422], [7.787, 5.792, 15.903], [5.701, 8.106, 20.783], [3.472, 4.49, 26.156], [8.287, 9.676, 22.055], [0.701, 6.233, 24.394], [2.076, 4.51, 22.368], [4.547, 7.937, 22.519], [1.996, 8.014, 22.38], [8.358, 2.658, 22.059], [9.762, 4.459, 22.557], [0.704, 2.737, 24.393], [3.422, 9.736, 24.196], [5.562, 8.137, 13.402], [10.088, 4.484, 24.68], [1.704, 2.773, 20.594], [6.908, 6.303, 20.57], [8.545, 2.342, 18.68], [9.332, 9.121, 20.226], [8.723, 0.99, 26.155], [2.174, 9.735, 25.781], [0.577, 7.911, 20.845], [9.621, 3.364, 17.255], [4.334, 9.736, 20.677], [10.088, 0.987, 24.68], [6.28, 0.986, 26.209], [7.424, 6.237, 25.782], [0.588, 1.154, 20.85], [3.473, 7.987, 26.154], [3.118, 6.294, 22.127], [3.472, 0.988, 26.149], [6.89, 9.734, 20.523], [8.72, 4.488, 26.152], [4.838, 4.488, 24.68], [0.862, 4.616, 18.866], [8.723, 7.987, 26.156], [8.672, 9.738, 24.198], [0.599, 4.577, 20.897], [5.952, 2.737, 24.395], [3.423, 6.237, 24.197], [6.281, 7.989, 26.206], [3.744, 10.016, 14.591], [0.699, 9.736, 24.394], [4.43, 6.218, 20.542], [4.84, 0.987, 24.678], [7.426, 9.737, 25.785], [5.952, 6.239, 24.392], [4.839, 5.769, 12.022], [9.736, 9.36, 18.346], [1.042, 0.323, 15.113], [1.46, 9.838, 20.697], [7.238, 4.397, 22.079], [9.643, 2.975, 20.451], [5.327, 0.798, 18.692], [3.709, 1.572, 18.362], [10.059, 0.844, 19.085], [0.184, 4.974, 14.44], [5.325, 9.966, 13.096], [0.657, 8.19, 18.692], [10.12, 1.578, 13.163], [5.838, 3.912, 16.537], [7.565, 7.637, 16.139], [7.988, 1.027, 15.52], [7.998, 0.875, 17.409], [4.352, 2.484, 20.441], [2.444, 9.498, 15.764], [5.768, 4.733, 20.723], [10.591, 4.975, 17.261], [8.89, 9.084, 12.727], [9.758, 0.955, 22.356], [6.766, 4.478, 13.195], [5.037, 5.435, 17.699], [1.692, 4.377, 16.401], [8.636, 4.644, 13.954], [3.939, 6.952, 17.998], [1.049, 2.886, 11.541], [4.342, 6.46, 13.735], [9.242, 3.948, 12.278], [8.443, 7.789, 17.8], [9.744, 6.219, 20.637], [7.234, 7.99, 22.316], [7.262, 2.234, 20.276], [2.98, 0.071, 17.225]]}, "run_times": ["melt and quench of 2 cells with the learned potential PET-MAD, 64 runs (180 atoms): 2,871 to 10,060 s each on 4 vCPUs (AMD EPYC, Intel Xeon).", "r²SCAN relaxation, 128 runs (180 atoms): 181 to 1,734 s each on 16 vCPUs (AMD EPYC, Intel Xeon).", "HSE06 single point, 4 runs (180 atoms): 1,315 to 2,470 s each on 16 vCPUs (Intel Xeon)."]}